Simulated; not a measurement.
{"formula": "SrFeNpO5", "space_group": "C2/c", "property": "orbital make-up of the electronic states", "method": {"name": "r²SCAN+U (U = 2.5 eV on Fe and 1 eV on Np), with Löwdin's projections of the states", "program": "dft", "known_error": "We haven't tested it with a U on an f shell, and without a U another choice of orbitals often changes a share by 10 to 60% of itself, and typically moves a centre by 0.1 eV, or by 0.3 for an early metal's d and 0.7 for a metal's p."}, "notes": ["The DFT code projects the states on free atoms' orbitals, made orthogonal by Löwdin's method, and our own script averages over energy, so counts and shares are approximate.", "A shell's centre is the mean energy of the middle 80% of its filled states, over all its element's atoms, and its marks are the means around their 10% and 90% points. Its count includes its share of the bonds, so a formally empty shell has one too.", "What a shell has below the lowest energy that is counted, as in the 2s bands of N, O and F, is left out, so its count can be short.", "Energies are from the valence-band top, and states are counted down to −12 eV. A shell may have gaps between its marks, so its centre is a mean and needn't be a level. Weight in a distant band can pull a mark far out, and the centre too.", "The U lowers the filled states of the shell that it acts on and raises the empty ones, so these figures depend on its size.", "In reality the 5f states of Np are much changed by spin–orbit coupling and by correlation, which are left out, so their figures are only a rough guide.", "The shares of the highest filled and the lowest empty state are means over any states that are degenerate with them. Those within 0.3 eV can differ, since a flatter band nearby can outweigh that state.", "The rest of the states lies in shells that aren't named, such as most elements' outer s, or in no orbital, as between the atoms. Most metals' empty p shells aren't projected on, so their neighbours' counts and shares take in part of that weight.", "The empty d shell of Sr is projected on for the shares, and not for the counts.", "The d shells of Sr and Np are wide enough to take in part of the neighbours' states, so their weight in the filled states can be too high.", "The remaining notes are on the crystal's structure and ground state.", "The ground state's moments on neptunium are the spins alone, without the orbital moments that spin–orbit coupling brings. The real moments on neptunium, and their order, may be quite different, or they may vanish.", "In our tests on oxides, the gap in r²SCAN with a U missed measured ones by 0.5 eV on average, and was about as often too wide as too narrow.", "With spin–orbit coupling a gap in r²SCAN+U is usually too narrow, so it needn't be nearer the real one than the gap without.", "r²SCAN+U can choose the wrong magnetic order, or give one to a crystal that really has none."], "caution": "The crystal's structure or ground state is in some doubt; see the notes after the results.", "structure": {"cell": {"a": 6.77, "b": 9.786, "c": 7.987, "beta": 112.99}, "sites": [["Sr", "4e", 0, 0.3239, 0.25], ["Fe", "4e", 0, 0.6835, 0.25], ["Np", "4a", 0, 0, 0], ["O", "4e", 0, 0.0712, 0.25], ["O", "8f", 0.0844, 0.1999, 0.5895], ["O", "8f", 0.1863, 0.4592, 0.9162]], "relaxed_in": "r²SCAN+U (U = 2.5 eV on Fe and 1 eV on Np)", "starting_structure": "a calculated one from the Alexandria database"}, "values": {"filled_shells": {"Fe 3d": {"electrons_per_atom": 6.1, "centre_eV": -3.71, "lower_mark_eV": -6.0, "upper_mark_eV": -0.6}, "Np 6d": {"electrons_per_atom": 1.7, "centre_eV": -4.85, "lower_mark_eV": -5.9, "upper_mark_eV": -3.3}, "Np 5f": {"electrons_per_atom": 3.6, "centre_eV": -2.87, "lower_mark_eV": -4.6, "upper_mark_eV": -1.7}, "O 2p": {"electrons_per_atom": 4.8, "centre_eV": -3.74, "lower_mark_eV": -5.5, "upper_mark_eV": -2.1}}, "shares_within_0.3_eV_of_the_valence_band_top_percent": {"Fe 3d": 78, "O 2p": 12, "Np 5f": 6, "Sr 4d": 1, "Np 6d": 1, "the rest": 3}, "shares_within_0.3_eV_of_the_conduction_band_bottom_percent": {"Np 5f": 84, "O 2p": 11, "Sr 4d": 1, "the rest": 4}, "shares_of_the_highest_filled_state_percent": {"Fe 3d": 72, "O 2p": 15, "Np 5f": 10, "the rest": 2}, "shares_of_the_lowest_empty_state_percent": {"Np 5f": 88, "O 2p": 6, "the rest": 6}, "other_spins_edge_below_the_valence_band_top_eV": 0.95, "other_spins_edge_above_the_conduction_band_bottom_eV": 0.44, "top_and_bottom_have_opposite_spins": true}, "ground_state": {"method": "r²SCAN+U", "program": "dft", "energy_above_hull_meV_per_atom": 135, "magnetic_order": "ferromagnetic"}, "notes_on_the_results": {"notes": ["The remaining notes are on the crystal's structure and ground state.", "The electrons with a U may settle in several states, and this is the lowest that a search found in this cell."]}, "run_times": {"this_property": ["r²SCAN+U single point with density of states, 2 runs (16 atoms, 144 k-points, 968-point k-mesh for the density of states, spin-polarised): 99 s to 2.3 min each on 16 vCPUs (Intel Xeon).", "Of these, the runs added for the analysis of the shells (methods run: r²SCAN+U) used 26 vCPU-minutes.", "Of these, the runs added for the analysis of the band edges (methods run: r²SCAN+U) used 37 vCPU-minutes.", "A calculation may also rest on runs that weren't added for it."]}}